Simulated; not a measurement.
{"formula": "Ag2TaV2S6", "space_group": "P-1", "property": "magnetic ordering temperature, exchange couplings and magnons", "method": {"name": "r²SCAN linear response, with a classical Monte Carlo", "program": "The DFT code and UppASD 6.0.2"}, "notes": ["These values belong to the calculated collinear order, which may well not be the real one, and another order would have others.", "The spins are turned slightly, with all the electrons free to relax, and the energy is mapped on E = −Σ J e·e over pairs of unit vectors, so a positive J favours parallel spins.", "The model leaves out anisotropy, which can hold a collinear order against a small gain.", "The Curie–Weiss temperature is much rougher than an ordering temperature, and can have the wrong sign where couplings compete.", "A coupling's neighbours are the number of such pairs that an atom of its first site has, on average.", "With the same couplings, quantum spins S would have mean-field and Curie–Weiss temperatures (S + 1)/S times as large as these classical ones.", "The values leave out spin–orbit coupling.", "The remaining notes are on the crystal's structure and ground state.", "r²SCAN can choose the wrong magnetic order, or give one to a crystal that really has none."], "caution": "Some of these results are doubtful; see the notes after them.", "structure": {"cell": {"a": 5.975, "b": 6.003, "c": 7.287, "alpha": 82.07, "beta": 73.96, "gamma": 60.51}, "sites": [["Ag", "2i", 0.2433, 0.2422, 0.4637], ["Ta", "1a", 0, 0, 0], ["V", "2i", 0.3465, 0.3487, 0.9979], ["S", "2i", 0.0738, 0.3343, 0.8022], ["S", "2i", 0.2682, 0.9982, 0.1976], ["S", "2i", 0.3977, 0.6714, 0.7885]], "relaxed_in": "r²SCAN", "starting_structure": "a calculated one from the Alexandria database"}, "values": {"neel_temperature_K": null, "mean_field_temperature_K": 349, "curie_weiss_temperature_K": -43, "model_keeps_the_order": false, "magnon_bandwidth_meV": null, "mean_spins_with_what_they_induce_μB": {"V": 2.27}, "chief_couplings": [{"pair": "V–V", "distance_Å": 3.16, "neighbours": 1, "spins": "parallel", "J_meV": 40.7}, {"pair": "V–V", "distance_Å": 3.6, "neighbours": 1, "spins": "opposed", "J_meV": -16.0}, {"pair": "V–V", "distance_Å": 3.65, "neighbours": 1, "spins": "parallel", "J_meV": -3.0}, {"pair": "V–V", "distance_Å": 6.0, "neighbours": 2, "spins": "parallel", "J_meV": 1.9}, {"pair": "V–V", "distance_Å": 6.03, "neighbours": 2, "spins": "opposed", "J_meV": 4.0}, {"pair": "V–V", "distance_Å": 6.81, "neighbours": 1, "spins": "opposed", "J_meV": -27.0}, {"pair": "V–V", "distance_Å": 6.81, "neighbours": 1, "spins": "opposed", "J_meV": -14.8}, {"pair": "V–V", "distance_Å": 7.18, "neighbours": 1, "spins": "parallel", "J_meV": -1.5}, {"pair": "V–V", "distance_Å": 7.18, "neighbours": 1, "spins": "opposed", "J_meV": -1.0}]}, "ground_state": {"method": "r²SCAN", "program": "dft", "energy_above_hull_meV_per_atom": 33, "magnetic_order": "antiferromagnetic"}, "notes_on_the_results": {"notes": ["In this calculation it is an insulator, with a gap of 0.49 eV. That is judged on a k-mesh, between whose points so narrow a gap may close.", "All of one atom's couplings add up to: V +90.0 meV. In such a sum each counts as positive where it favours this order. The model fades them out between 7 and 14 Å, and each sum is of the faded ones, though the chief couplings are given whole. In the model, parallel spins lie 51 meV per spin above this order, with the structure held.", "Cooled in UppASD, the model ends in another collinear order, 0.10 meV per spin below this order. That gain is 0.2% of the cooled state's energy. In that state the V–V pairs at 7.18 Å that are parallel in this order have a mean cosine of −1.00, and the V–V pairs at 7.31 Å that are opposed in this order have a mean cosine of +1.00.", "In a classical Monte Carlo (UppASD) the cooled state orders at 135 K, against 349 K in mean field. Since that state isn't the collinear order that was calculated, only the mean-field figure, which is nearly the same for both, is given as a value. In one direction the order has next to no stiffness, so the Monte Carlo's figure depends much on the shape of the sample that was simulated, and isn't given as a value.", "The response is on a k-mesh of 72 points, with a smearing of 0.05 eV.", "The remaining notes are on the crystal's structure and ground state.", "The crystal's relaxation began in space group C2/m with 11 atoms in the primitive cell, and didn't keep that symmetry.", "Without a U, the gap in r²SCAN of a compound with moments on an open d shell can be several times too narrow."]}, "run_times": {"this_property": ["r²SCAN single point (22 atoms, 36 k-points, spin-polarised, light settings): 13 s on 16 vCPUs (Intel Xeon).", "r²SCAN single point with exchange couplings (22 atoms, 72 k-points, spin-polarised): 19 min on 16 vCPUs (Intel Xeon).", "UppASD, classical Heisenberg Monte Carlo temperature scan with the model's ground state (4 spins and 192 couplings per cell, supercells of some thousands of spins): 4.0 min on 2 vCPUs (AMD EPYC).", "Together these used 5.2 vCPU-hours."]}}